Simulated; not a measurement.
{"formula": "HfNbAl6", "space_group": "P4/mmm", "property": "relaxed structure and formation energy", "method": {"name": "r²SCAN", "program": "dft", "known_error": "On alloys and other crystals with few anions or none in our tests, it missed measured formation enthalpies by 0.05 eV per atom and volumes by 1.5% on average. Its competing phases and elements may have used any of our builds. Put on one zero, their energies agreed within 0.13 meV per atom in nine of ten, but about one magnetic run in fifty ended in another state."}, "notes": ["A learned potential took the relaxation's first steps, and DFT finished it. No distortion of lower symmetry was looked for, except any that an order of spins or orbitals brings, so the crystal may be unstable against one.", "The values with spin–orbit coupling rest on a further run, with no atom moved. All the others leave it out.", "The hull is built from a list of measured and predicted phases of these elements, in the same method. Most of those were relaxed by a learned potential and then loosely by DFT, which in a few left the potential's cell as it was.", "In our tests the cohesive energies of 22 transition metals missed by 0.4 eV per atom on average, and a compound carries its elements' errors in proportion.", "The states at the Fermi level are averaged over about 0.1 eV.", "A label such as Al1 counts that element's sites, in the structure's order.", "The formation energy is relative to hcp Hf, bcc Nb and fcc Al.", "Our list of phases has no other structure of this formula, so none was compared."], "values": {"formation_energy_eV_per_atom": -0.447, "energy_above_hull_meV_per_atom": 13, "cohesive_energy_eV_per_atom": 4.74, "band_gap_eV": 0.0, "states_at_fermi_level_per_eV_per_atom": 0.22, "unenhanced_sommerfeld_coefficient_mJ_per_K2_per_mol_of_atoms": 0.51, "density_g_per_cm3": 5.49, "volume_Å3_per_atom": 16.38, "magnetic_order": "none", "formation_energy_with_spin_orbit_eV_per_atom": -0.447, "band_gap_with_spin_orbit_eV": 0.0, "states_at_fermi_level_with_spin_orbit_per_eV_per_atom": 0.22, "dimensions_of_bonding": 3, "is_polar": false, "nearest_neighbours_Å": {"Al–Al": 2.74, "Hf–Al": 2.74, "Nb–Al": 2.74}, "neighbours": {"Hf": "12 Al (4 at 2.74 and 8 at 2.95 Å) [cuboctahedron]", "Nb": "12 Al (4 at 2.74 and 8 at 2.89 Å) [cuboctahedron]", "Al1": "4 Nb at 2.74 Å and 8 Al at 2.89 Å [cuboctahedron]", "Al2": "4 Hf at 2.74 Å and 8 Al at 2.95 Å [cuboctahedron]", "Al3": "8 Al (4 at 2.74, 2 at 2.89 and 2 at 2.95 Å), 2 Nb at 2.89 Å and 2 Hf at 2.95 Å [cuboctahedron]"}, "shortest_distances_of_other_pairs_Å": {"Hf–Hf": 3.87, "Nb–Nb": 3.87}, "lowest_mixture_of_other_formulas": [{"formula": "HfAl3", "space_group": "I4/mmm", "share_of_atoms": 0.5, "formation_energy_eV_per_atom": -0.439, "structure_is_from": "the Materials Project"}, {"formula": "NbAl3", "space_group": "I4/mmm", "share_of_atoms": 0.5, "formation_energy_eV_per_atom": -0.481, "structure_is_from": "the Materials Project"}], "energy_above_that_mixture_meV_per_atom": 13}, "structure": {"cell": {"a": 3.872, "c": 8.739}, "sites": [["Hf", "1a", 0, 0, 0], ["Nb", "1d", 0.5, 0.5, 0.5], ["Al", "1b", 0, 0, 0.5], ["Al", "1c", 0.5, 0.5, 0], ["Al", "4i", 0, 0.5, 0.2543]], "relaxed_in": "r²SCAN", "before_relaxation": {"source": "a guess, made by putting other elements into a structure that a learned potential had relaxed, and scaling its cell", "space_group": "P4/mmm", "cell": {"a": 3.866, "c": 8.953}, "sites": [["Hf", "1a", 0, 0, 0], ["Nb", "1d", 0.5, 0.5, 0.5], ["Al", "1b", 0, 0, 0.5], ["Al", "1c", 0.5, 0.5, 0], ["Al", "4i", 0, 0.5, 0.2539]]}}, "notes_on_the_results": {"notes": ["No lower state came from starting with parallel or opposed spins."]}, "run_times": {"relaxation_and_ground_state": ["The learned potential PET-MAD, first guess at the structure, which DFT may not use (8 atoms): 9 s on 4 vCPUs (AMD EPYC).", "r²SCAN single point, 8 runs: from 6 s (8 atoms, 256 k-points, light settings) to 25 s (16 atoms, 128 k-points, spin-polarised, light settings) on 4 vCPUs (AMD EPYC), summing to 1.7 min.", "r²SCAN single point (16 atoms, 128 k-points, spin-polarised, light settings): 8 s on 16 vCPUs (AMD EPYC).", "r²SCAN relaxation (8 atoms, 294 k-points, 5 steps): 12 s on 4 vCPUs (AMD EPYC).", "r²SCAN single point with band energies (8 atoms, 384 k-points, bands at 164 k-points): 12 s on 4 vCPUs (AMD EPYC).", "r²SCAN single point with density of states (8 atoms, 128 k-points, 1,024-point k-mesh for the density of states): 16 s on 4 vCPUs (AMD EPYC).", "r²SCAN+SOC single point with density of states (8 atoms, 128 k-points, 1,024-point k-mesh for the density of states): 12 s on 16 vCPUs (AMD EPYC).", "Together these used 15 vCPU-minutes."]}}